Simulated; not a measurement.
{"formula": "Pd6Cu5Ge", "space_group": "Cmmm", "property": "plasma frequency and Fermi velocity", "method": {"name": "r²SCAN", "program": "The DFT code and BoltzTraP2 26.3.1", "known_error": "In our tests on 28 metals, its plasma frequencies missed the measured ones by 13% in the median and were mostly too high, most of all in the magnets Fe and FeSn, at 1.7 and 2.6 times the measured."}, "notes": ["The sums over the Fermi surface are at 300 K, without spin–orbit coupling. The plasma frequency is Drude's, unscreened. All electrons are taken to have one mean free path λ, which isn't calculated. Correlations that make electrons heavier are left out."], "caution": "Some of these results are doubtful; see the notes after them.", "structure": {"cell": {"a": 4.243, "b": 12.709, "c": 5.953}, "sites": [["Pd", "4k", 0, 0, 0.2561], ["Pd", "8n", 0, 0.3373, 0.2511], ["Cu", "2b", 0.5, 0, 0], ["Cu", "4i", 0, 0.1688, 0], ["Cu", "4j", 0, 0.1736, 0.5], ["Ge", "2c", 0.5, 0, 0.5]], "relaxed_in": "r²SCAN", "starting_structure": "a calculated one from the Open Quantum Materials Database"}, "values": {"plasma_frequency_eV": 4.38, "rms_fermi_velocity_1e5_m_per_s": 6.64, "resistivity_times_mean_free_path_1e-16_ohm_m2": 18.1, "lowest_plasma_frequency_eV": 4.15, "highest_plasma_frequency_eV": 4.77, "resistivity_times_mean_free_path_along_best_axis_1e-16_ohm_m2": 15.1, "resistivity_times_mean_free_path_along_worst_axis_1e-16_ohm_m2": 20.6}, "ground_state": {"method": "r²SCAN", "program": "dft", "energy_above_hull_meV_per_atom": 0, "magnetic_order": "none"}, "notes_on_the_results": {"notes": ["The plasma frequency is 4.77 eV along a, 4.18 along b and 4.15 along c, with a root mean square of 4.38. On their own k-mesh, these sums have 0.22 states per eV and atom at the Fermi level.", "The resistivity times λ is 15.1 × 10⁻¹⁶ Ω m² along a, 19.6 along b and 20.6 along c, with a harmonic mean of 18.1.", "A check of the slopes at some points suggests that the interpolation makes the plasma frequency about 5% too low."]}, "run_times": {"this_property": ["r²SCAN single point with band energies, 32 runs (12 atoms, 270 k-points): from 12 s (bands at 99 k-points) to 29 s (bands at 730 k-points) on 16 vCPUs (AMD EPYC), summing to 12 min.", "BoltzTraP2, band interpolation and Boltzmann transport, 4 runs (12 atoms): from 9 s (5 bands, 99 irreducible k-points) to 24 s (6 bands, 1,530 irreducible k-points) on 4 vCPUs (AMD EPYC), summing to 52 s.", "BoltzTraP2, band interpolation and Boltzmann transport, 2 runs (12 atoms, 6 bands): 72 s (4,048 irreducible k-points) and 8.7 min (10,958 irreducible k-points) on 32 vCPUs (AMD EPYC).", "Together these used 8.6 vCPU-hours."]}}